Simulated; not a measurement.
{"formula": "Na2SrGeS4", "space_group": "R3c", "property": "relaxed structure and ground state", "method": {"name": "PBE", "program": "VASP 6.6.1", "in_general": "The crystal is relaxed with density functional theory in VASP, a plane-wave PAW code, using PBE, a GGA functional, with spin. DFT starts from a learned potential's guess (PET-MAD or PET-OMat) where that lies near the starting structure, and from the starting structure too where the guess goes far. A few collinear magnetic orders are tried wherever a moment survives, and the relaxation keeps the starting symmetry unless such an order lowers it. All this is at 0 K, for perfectly ordered crystals, without zero-point energy, spin–orbit coupling, a Hubbard U or long-range dispersion forces. VASP gives the energies, forces and stresses, and our own optimiser moves the atoms and the cell, with the stress corrected for the finite cutoff."}, "values": {"volume_Å3_per_atom": 24.1, "density_g_per_cm3": 2.88, "formation_energy_eV_per_atom": -1.187, "band_gap_eV": 2.56, "least_direct_gap_eV": 2.56, "magnetic_order": "none"}, "structure": {"cell": {"a": 23.9, "c": 7.017}, "sites": [["Na", "18b", 0.007, 0.4648, 0], ["Na", "18b", 0.0682, 0.3579, 0.8066], ["Sr", "18b", 0.1449, 0.0109, 0.2695], ["Ge", "18b", -0.0002, 0.1906, 0.7728], ["S", "18b", 0.0018, 0.2527, 0.5275], ["S", "18b", 0.0086, 0.1064, 0.6753], ["S", "18b", 0.0732, 0.2533, 0.9885], ["S", "18b", 0.1862, 0.4268, 0.606]], "relaxed_in": "PBE", "starting_structure": "a measured one from the Crystallography Open Database", "before_relaxation": {"space_group": "R3c", "cell": {"a": 23.543, "c": 6.946}, "sites": [["Na", "18b", 0.0043, 0.465, 0], ["Na", "18b", 0.0636, 0.3544, 0.8247], ["Sr", "18b", 0.1475, 0.0087, 0.2852], ["Ge", "18b", 0.0008, 0.1892, 0.7867], ["S", "18b", 0.0023, 0.2504, 0.5418], ["S", "18b", 0.0067, 0.1022, 0.6912], ["S", "18b", 0.0779, 0.2486, 0.9951], ["S", "18b", 0.1849, 0.4273, 0.6203]]}}, "measured": ["Measured at an unlisted temperature: a = 23.543 Å and c = 6.946 Å (Wu et al., Chemical Science, 2019; COD 1550650). The relaxed volume is 4.1% larger. In the measured cell, the relaxed fractional coordinates put every atom within 0.20 Å of its measured place. One Na atom's 2 nearest Na in the measured crystal lie at a mean of 3.26 Å, and in the relaxed one the same atoms lie at a mean of 3.41 Å. Either the calculation or the measurement may be at fault, since published coordinates are often much less sure than the cell."], "notes_on_the_results": {"notes": ["Relaxed Na₂SrGeS₄: space group R3c, 48 atoms in the primitive cell, 24.10 Å³ per atom, 2.88 g/cm³", "Neighbours: Na1 has 6 S at 2.84 to 3.06 Å [NaS₆ octahedron, angles 77 to 99°]. Na2 has 6 S at 2.83 to 3.35 Å. Sr has 7 S at 3.01 to 3.25 Å. Ge has 4 S (2 at 2.23, 1 at 2.24 and 1 at 2.26 Å) [GeS₄ tetrahedron, angles 103 to 115°]. S1 has 1 Ge at 2.26 Å, 5 Na at 2.90 to 3.35 Å and 1 Sr at 3.25 Å. S2 has 1 Ge at 2.23 Å and 3 Sr (1 at 3.01, 1 at 3.06 and 1 at 3.08 Å). S3 has 1 Ge at 2.23 Å, 4 Na (1 at 2.86, 2 at 2.88 and 1 at 3.13 Å) and 1 Sr at 3.21 Å. S4 has 1 Ge at 2.24 Å, 3 Na (1 at 2.83, 1 at 2.84 and 1 at 3.06 Å) and 2 Sr at 3.13 and 3.15 Å. The shortest Na–Na distance is 3.41 Å, Na–Ge 3.46 Å, Sr–Ge 3.70 Å and Na–Sr 3.70 Å.", "DFT ends in this structure both from the starting structure and from a learned potential's guess.", "Formation energy: −1.187 eV per atom, from bcc Na (space group Im-3m), fcc Sr (space group Fm-3m), Ge (space group Fd-3m) and orthorhombic S₈ (space group Fddd).", "Magnetism: no moments survive from a start with parallel spins.", "Band gap (PBE): 2.56 eV, direct, at Γ."]}, "run_times": {"this_calculation": ["The learned potential PET-MAD, first guess at the structure, which DFT may not use (48 atoms): 16 s on 4 vCPUs (Intel Xeon).", "VASP, PBE single point, 3 runs (48 atoms): from 2.5 min (5 k-points, spin-polarised, light settings) to 5.0 min (20 k-points) on 32 vCPUs, summing to 11 min.", "The learned potential PET-OMat, finite-difference Hessian to precondition DFT's relaxation, 2 runs (48 atoms): 15 to 17 s each on 4 vCPUs (Intel Xeon).", "VASP, PBE relaxation, 2 runs (48 atoms): 8.7 min (5 k-points, 3 steps) and 14 min (4 k-points, 6 steps) on 32 vCPUs (Intel Xeon).", "VASP, PBE single point with band energies (48 atoms, 8 k-points, bands at 29 k-points): 12 min on 32 vCPUs (AMD EPYC).", "Together these used 24 vCPU-hours."]}}